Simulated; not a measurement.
{"formula": "KAsF6", "space_group": "R-3m", "property": "spin–orbit splittings at the band edges", "method": {"name": "r²SCAN with spin–orbit coupling", "program": "dft", "known_error": "In our tests on 11 semiconductors with no atom heavier than tellurium, r²SCAN's split-off energies were typically 5% under the measured ones (in Carrier and Wei, arXiv:cond-mat/0403409), while its gaps are usually too narrow, and its spin splittings have had only one test against measurement (Sakano et al., arXiv:1205.3005)."}, "notes": ["The bands, and so the gap, were made self-consistent with spin–orbit coupling, with no atom moved.", "The crystal has an inversion, which with time reversal keeps every level twofold, so no band's spins are split.", "The remaining notes are on the crystal's structure and ground state.", "A measured crystal that otherwise matches it is reported with a distortion to a lower symmetry, which the calculated one lacks.", "The gap of a halide in r²SCAN is typically 25 to 35% too narrow, by our tests."], "structure": {"cell": {"a": 7.376, "c": 7.153}, "sites": [["K", "3a", 0, 0, 0], ["As", "3b", 0, 0, 0.5], ["F", "18h", 0.1104, 0.8896, 0.6424]], "relaxed_in": "r²SCAN", "starting_structure": "a calculated one from the Materials Project"}, "values": {"r²SCAN_gap_without_the_coupling_eV": 6.36, "r²SCAN_gap_with_the_coupling_eV": 6.36, "valence_top_at": "Γ", "conduction_bottom_at": "Γ", "valence_spin_splitting_meV": 0, "valence_spin_splitting_coefficient_α_eV_Å": 0, "conduction_spin_splitting_meV": 0, "conduction_spin_splitting_coefficient_α_eV_Å": 0}, "ground_state": {"method": "r²SCAN", "program": "dft", "energy_above_hull_meV_per_atom": 0, "magnetic_order": "none"}, "notes_on_the_results": {"notes": ["Without the coupling, neither edge is a threefold level that lies clear of the other bands, so no split-off energy is given."]}, "run_times": {"this_property": ["r²SCAN+SOC single point with band energies (8 atoms, 100 k-points, with a search for the band edges over many further k-points): 10 s on 16 vCPUs (AMD EPYC)."]}}